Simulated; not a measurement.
{"formula": "BaHgIn3", "space_group": "I4mm", "property": "orbital make-up of the electronic states", "method": {"name": "r²SCAN, with Löwdin's projections of the states", "program": "our DFT code", "known_error": "In our tests on 61 crystals, our DFT code and VASP agreed within 0.05 eV on a centre and 1 point on a share nine times in ten, but another choice of orbitals often changes a share by 10 to 60% of itself, and typically moves a centre by 0.1 eV, or by 0.3 for an early metal's d and 0.7 for a metal's p."}, "notes": ["Our DFT code projects the states on free atoms' orbitals, made orthogonal by Löwdin's method, and our own script averages over energy, so counts and shares are approximate.", "A shell's centre is the mean energy of the middle 80% of its filled states, over all its element's atoms, and its marks are the means around their 10% and 90% points. Its count includes its share of the bonds, so a formally empty shell has one too.", "Energies are from the Fermi level, and states are counted down to −17 eV. A shell may have gaps between its marks, so its centre is a mean and needn't be a level. Weight in a distant band can pull a mark far out, and the centre too.", "Densities of states are of both spins, and are converged to about 5%, except beside narrow peaks and in dips. Those at the Fermi level are averaged over about 0.1 eV, so beside a steep edge they take in its tail.", "The rest of the states lies in shells that aren't named, such as most elements' outer s, or in no orbital, as between the atoms. Most metals' empty p shells aren't projected on, so their neighbours' counts and shares take in part of that weight.", "The empty d shell of Ba is projected on for the shares, and not for the counts.", "The d shell of Ba is wide enough to take in part of the neighbours' states, so its weight at the Fermi level can be too high.", "These states are calculated without spin–orbit coupling, which would split Ba 5p, Hg 5d and In 5p."], "values": {"filled_shells": {"Ba 5p": {"electrons_per_atom": 6.0, "centre_eV": -14.14, "lower_mark_eV": -14.2, "upper_mark_eV": -14.0}, "Hg 5d": {"electrons_per_atom": 9.9, "centre_eV": -7.78, "lower_mark_eV": -8.0, "upper_mark_eV": -7.3}, "In 5s": {"electrons_per_atom": 1.3, "centre_eV": -5.4, "lower_mark_eV": -8.5, "upper_mark_eV": -1.8}, "In 5p": {"electrons_per_atom": 2.4, "centre_eV": -2.76, "lower_mark_eV": -7.5, "upper_mark_eV": -0.5}}, "states_at_the_fermi_level_per_eV_per_atom": 0.38, "mean_states_per_eV_per_atom_in_ranges_from_the_fermi_level": {"−1.5 to 0 eV": 0.5, "−0.3 to 0 eV": 0.37, "0 to 0.3 eV": 0.36, "0 to 1.5 eV": 0.36}, "shares_at_the_fermi_level_percent": {"In 5p": 58, "Ba 5d": 21, "In 5s": 11, "Hg 5d": 1, "the rest": 9}, "states_at_the_fermi_level_per_eV_per_atom_of_its_element": {"Ba 5d": 0.39, "Hg 5d": 0.022, "In 5s": 0.067, "In 5p": 0.36}}, "structure": {"cell": {"a": 4.895, "c": 12.289}, "sites": [["Ba", "2a", 0, 0, 0], ["Hg", "2a", 0, 0, 0.3889], ["In", "2a", 0, 0, 0.6174], ["In", "4b", 0, 0.5, 0.2558]], "relaxed_in": "r²SCAN", "starting_structure": "a calculated one, made by putting other elements into a structure from the Materials Project or the Crystallography Open Database and relaxing it with the learned potential PET-OMat"}, "ground_state": {"method": "r²SCAN", "program": "our DFT code", "energy_above_hull_meV_per_atom": 0, "magnetic_order": "none"}, "notes_on_the_results": {"notes": ["Within 1.5 eV of the Fermi level the density of states, per eV and atom and averaged over about 0.1 eV, is highest (0.72) at −1.45 eV. It stays above half of that from −1.73 to +0.13 eV, which reaches beyond those 1.5 eV. Within 1.5 eV of the Fermi level it is lowest (0.18) at +0.65 eV."]}, "run_times": {"this_property": ["Our DFT code, r²SCAN single point with density of states, 2 runs (5 atoms, 8×8×8 k-mesh, 15×15×15 k-mesh for the density of states): 30 to 43 s each on 16 vCPUs (Intel Xeon).", "Of these, the runs added for the analysis of the shells (methods run: r²SCAN) used 11 vCPU-minutes.", "Of these, the runs added for the analysis of the Fermi level (methods run: r²SCAN) used 8.0 vCPU-minutes.", "A calculation may also rest on runs that weren't added for it."]}}